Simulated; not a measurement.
{"formula": "Li2CrTi2S6", "space_group": "C2/m", "property": "band gap", "method": {"name": "HSE06, without phonons or spin–orbit coupling", "program": "dft", "known_error": "In our tests on 44 magnetic insulators of 3d metals, HSE06 missed the measured gap, mostly an edge of absorption, by 0.7 eV on average, and was usually too wide."}, "notes": ["Whether the gap is direct is judged in the zone of the magnetic cell, which is twice as large as the crystal's primitive cell and folds its bands.", "HSE06 can open a false gap in a magnetic chalcogenide, pnictide or intermetallic compound of V, Cr, Fe, Co or Ni that is really a metal, or make a real gap far too wide: in one of our tests three times the measured one.", "The remaining notes are on the crystal's structure and ground state.", "r²SCAN can choose the wrong magnetic order, or give one to a crystal that really has none."], "caution": "The crystal's structure or ground state is in some doubt; see the notes after the results.", "structure": {"cell": {"a": 5.992, "b": 10.457, "c": 6.404, "beta": 107.01}, "sites": [["Li", "4g", 0, 0.1731, 0], ["Cr", "2c", 0, 0, 0.5], ["Ti", "4h", 0, 0.3455, 0.5], ["S", "4i", 0.2489, 0, 0.2626], ["S", "8j", 0.2335, 0.1663, 0.7223]], "relaxed_in": "r²SCAN", "starting_structure": "a calculated one from the Alexandria database"}, "values": {"band_gap_eV": 1.09, "gap_type": "indirect, but nearly direct", "least_direct_gap_eV": 1.11}, "ground_state": {"method": "r²SCAN", "program": "dft", "energy_above_hull_meV_per_atom": 20, "band_gap_eV": 0.22, "magnetic_order": "antiferromagnetic"}, "notes_on_the_results": {"notes": ["The remaining notes are on the crystal's structure and ground state.", "Calculated moments can open a gap as narrow as this crystal's in one that is really a metal, as r²SCAN's do in TaSe₂, though a real gap may also be wider."]}, "run_times": {"this_property": ["HSE06 single point with band energies (22 atoms, 24 k-points, bands at 4 k-points, spin-polarised): 40 s on 16 vCPUs (Intel Xeon)."]}}